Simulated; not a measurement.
{"formula": "Li8N2Te", "space_group": "I4_1md", "property": "second-order optical susceptibility", "method": {"name": "r²SCAN perturbation theory to third order, for the electrons at low frequency with the ions held", "program": "The DFT code, with our own scripts for the figures over directions", "known_error": "In our tests on 17 crystals with gaps over 1.5 eV in r²SCAN, a main entry was typically 15% from the one measured with infrared light and at worst 3 times it, in NaNO₂, and small entries were far rougher."}, "notes": ["The response has local fields but no excitons, and keeps r²SCAN's own gap, which is about 3.1 eV on its k-mesh, though a mesh can miss the band edges.", "d is half of χ⁽²⁾, in Voigt's notation with x, y and z along a, b and c. Symmetry, and Kleinman's at low frequency, gives the entries that aren't listed, and all change sign in the inverted crystal.", "A powder's d is Kurtz and Perry's root mean square over orientations, which ignores phase matching. The largest d is a size, without its sign.", "Miller's ratio is the powder's d over the cube of the mean linear susceptibility.", "The values leave out spin–orbit coupling.", "The remaining notes are on the crystal's structure and ground state.", "The gap in r²SCAN is typically 20 to 30% too narrow, by our tests."], "values": {"powder_d_pm_per_V": 1.12, "largest_d_with_pump_and_harmonic_polarised_alike_pm_per_V": 1.29, "light_polarised_for_that_d": "along c", "d_pm_per_V": {"d33": 1.29, "d31": -1.17}, "refractive_indices_for_light_polarised": {"across c": 2.343, "along c": 2.338}, "miller_ratio_pm_per_V": 0.012}, "structure": {"cell": {"a": 7.167, "c": 10.191}, "sites": [["Li", "4a", 0, 0, 0], ["Li", "4a", 0, 0, 0.4178], ["Li", "8b", 0, 0.1542, 0.1845], ["Li", "16c", 0.1861, 0.2456, 0.5476], ["N", "8b", 0, 0.269, 0.3759], ["Te", "4a", 0, 0, 0.7296]], "relaxed_in": "r²SCAN", "starting_structure": "a calculated one from the Materials Project"}, "ground_state": {"method": "r²SCAN", "program": "dft", "energy_above_hull_meV_per_atom": 0, "magnetic_order": "none"}, "run_times": {"this_property": ["r²SCAN DFPT Raman tensors and χ⁽²⁾ with their ground state (22 atoms, 3×3×3 k-mesh, 4×4×4 k-mesh for the density and further k-points of its own for the field's response): 1.7 min on 16 vCPUs (Intel Xeon)."]}}